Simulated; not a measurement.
{"material": "amorphous Ge₄₁Sb₂₇S₂₅Te₇", "family": "selector and phase-change alloys", "design": {"base": "Ge", "second": "Te", "second_percent": 7, "third": "S", "third_percent": 25, "fourth": "Sb", "fourth_percent": 27}, "nominal_atomic_percent": {"Ge": 41.0, "S": 25.0, "Sb": 27.0, "Te": 7.0}, "method": "One cell of this glass, which learned potentials quenched from the melt and DFT then relaxed. One cell's values scatter about the glass's. The melts were cooled under a load, which was chosen to bring six trial glasses near their measured densities. So fast a quench leaves more disorder than a real glass has, and the composition may really crystallise or unmix. VASP then calculated the cells in r²SCAN+rVV10 at one k-point, without spin. A cell counts as relaxed if no force is over 0.15 eV/Å. A learned potential proposes how the ions follow a strain or a field, and directions in which it slides are pinned. That can leave one cell's modulus a fifth too high. The moduli are Voigt's averages, an upper bound. Neighbours are counted within 0.4 Å of the sum of their covalent radii but not across four-membered rings, and their means are over the atoms. The mean bond length averages each kind of bond's median. The formation energy is from the elements' crystals and molecules, whose runs had their own cutoff and k-meshes, with no correction. The electrons' responses are plain r²SCAN's. The spectrum is of independent electrons on a finer mesh, with the empty bands raised by HSE06's shift. Tauc's line is fitted where α is 100,000 to 400,000 per cm. The index is at 1550 nm, from that spectrum alone. The index leaves out the defects' absorption, below the Tauc gap or under 0.25 eV in r²SCAN. A nearly gapless cell's index can be a fifth from the others'.", "check_against_measurements": {"summary": "Against measurements on chalcogenide films and glasses, this method's mean error, and its root-mean-square error in a change, were: density 3% low and 4% (32 cases, and 1 with no value); Young's modulus 14% low and 20% (32 cases); index 7% high and 11% (18 cases); dielectric constant κ 4% high and 24% (8 cases, and 2 with no value); Tauc gap 22% low and 29% (27 cases). Over amorphous materials of all sorts, they were 1% high and 2% for 50 bond lengths, and 1% high and 13% for 53 coordination numbers. Between like materials the Tauc gap did no better than predicting no change. There were too few cases to judge dielectric constant κ. No formation energy or thermal conductivity was compared.", "properties": {"density": {"bar": "met", "least_change_taken_as_resolved": "10%"}, "Young's modulus": {"bar": "missed, with an error in a change of 20%, against a bar of 13% and 44% for predicting no change", "least_change_taken_as_resolved": "22%"}, "refractive index": {"bar": "missed, with an error in a change of 11%, against a bar of 3.5% and 22% for predicting no change", "least_change_taken_as_resolved": "13%"}, "mean bond length": {"bar": "missed, with an error in a change of 2.7% among films, against a bar of 2% and 22% for predicting no change", "least_change_taken_as_resolved": "4%"}, "mean coordination number": {"bar": "missed, with an error in a change of 13% (15% among films), against a bar of 10% and 69% for predicting no change", "least_change_taken_as_resolved": "17%"}}, "failed": {"Tauc gap, between like materials": "an error in a change of 29%, against a bar of 9% and 24% for predicting no change"}}, "atoms_in_the_cell": {"Ge": 42, "S": 26, "Sb": 28, "Te": 7}, "density_g_per_cm3": 4.723, "youngs_modulus_gpa": 34.581, "mean_coordination": 3.146, "mean_bond_length_angstrom": 2.551, "formation_energy_ev_per_atom": -0.003, "static_dielectric_constant": 23.552, "refractive_index": 4.45, "tauc_gap_ev": 0.472, "bulk_modulus_gpa": 24.284, "shear_modulus_gpa": 13.694, "electronic_dielectric_constant": 16.642, "hse06_gap_between_levels_at_gamma_ev": 0.812, "failures": [], "structure_from_the_learned_potential": {"cubic_cell_side_angstrom": 14.15, "positions_angstrom": {"Ge": [[6.132, 6.424, 2.186], [5.272, 3.305, 8.676], [8.533, 12.567, 13.635], [0.261, 4.045, 7.035], [8.993, 3.658, 13.115], [10.797, 4.793, 11.878], [5.363, 6.821, 10.565], [11.153, 7.976, 9.695], [9.917, 12.38, 5.961], [1.656, 0.084, 6.775], [10.675, 1.169, 1.634], [0.329, 1.81, 7.988], [4.352, 6.49, 3.923], [0.92, 0.041, 1.077], [4.33, 0.968, 13.796], [12.442, 0.449, 8.522], [4.582, 10.025, 2.59], [9.842, 11.478, 1.337], [11.884, 13.737, 12.544], [6.825, 4.454, 0.932], [12.825, 10.167, 13.895], [2.624, 10.975, 7.064], [6.856, 6.163, 6.722], [5.057, 12.805, 0.226], [2.348, 5.3, 7.416], [8.366, 11.855, 3.303], [13.434, 10.949, 10.035], [8.343, 5.182, 8.587], [7.622, 7.738, 11.311], [3.824, 4.635, 5.534], [4.807, 0.922, 8.389], [2.224, 4.451, 2.201], [4.042, 0.521, 6.07], [0.141, 3.848, 1.157], [13.638, 2.385, 12.227], [2.594, 8.886, 8.466], [12.955, 10.671, 7.538], [5.071, 2.795, 1.103], [13.131, 12.63, 0.205], [9.484, 6.357, 10.441], [12.612, 5.524, 7.81], [12.224, 12.898, 6.727]], "S": [[8.743, 13.718, 4.562], [4.918, 1.648, 11.777], [0.264, 4.431, 13.106], [13.031, 6.679, 9.706], [9.399, 11.612, 8.042], [12.56, 5.158, 1.712], [8.117, 9.738, 10.237], [1.823, 7.439, 6.944], [8.054, 1.684, 12.685], [5.908, 11.91, 8.474], [9.395, 10.482, 4.816], [4.77, 8.59, 9.073], [1.717, 12.595, 8.391], [5.175, 2.305, 3.222], [8.62, 0.808, 7.6], [7.215, 3.601, 9.765], [11.374, 1.568, 13.523], [7.222, 5.134, 12.977], [3.647, 4.455, 0.47], [12.164, 3.431, 10.688], [6.476, 11.843, 12.901], [11.57, 12.953, 1.873], [12.33, 7.004, 6.18], [13.762, 1.749, 1.848], [5.817, 3.954, 6.481], [2.058, 1.144, 13.618]], "Sb": [[5.632, 8.434, 0.579], [0.029, 13.268, 4.871], [11.35, 10.061, 11.573], [5.656, 12.481, 2.829], [13.763, 13.582, 10.64], [8.259, 9.076, 13.565], [0.599, 10.482, 5.418], [10.217, 1.696, 9.384], [9.85, 7.294, 0.939], [2.71, 2.622, 4.077], [4.898, 12.105, 6.128], [12.372, 6.255, 13.644], [3.33, 4.719, 9.832], [9.826, 12.599, 11.326], [7.547, 10.016, 7.902], [8.096, 7.772, 3.308], [10.991, 8.845, 7.139], [1.56, 2.331, 10.238], [3.802, 10.162, 11.477], [3.392, 0.167, 10.496], [11.463, 9.448, 1.915], [1.944, 10.465, 2.2], [0.599, 8.42, 13.751], [1.178, 9.108, 10.821], [3.802, 7.568, 12.704], [2.528, 13.215, 2.997], [8.032, 0.66, 0.774], [7.089, 14.068, 9.259]], "Te": [[10.41, 3.849, 7.452], [13.875, 3.454, 4.649], [2.75, 11.586, 13.755], [1.977, 6.904, 2.977], [5.062, 8.799, 4.892], [8.81, 5.664, 4.963], [9.274, 3.895, 1.589]]}}, "structure_relaxed_by_dft": {"cubic_cell_side_angstrom": 14.225, "positions_angstrom": {"Ge": [[6.132, 6.446, 2.301], [5.324, 3.328, 8.765], [8.665, 12.56, 13.73], [0.233, 4.079, 7.041], [9.015, 3.6, 13.211], [10.816, 4.786, 12.006], [5.398, 6.852, 10.582], [11.224, 8.02, 9.761], [10.087, 12.447, 5.964], [1.596, 0.163, 6.9], [10.87, 1.008, 1.624], [0.307, 1.91, 8.157], [4.294, 6.554, 3.992], [1.091, 14.21, 1.18], [4.387, 1.085, 13.864], [12.482, 0.585, 8.624], [4.639, 10.078, 2.484], [9.89, 11.466, 1.436], [11.937, 13.703, 12.608], [6.861, 4.541, 0.95], [12.894, 10.159, 13.701], [2.497, 11.097, 7.059], [6.89, 6.284, 6.88], [5.074, 12.946, 0.094], [2.347, 5.303, 7.441], [8.487, 11.249, 3.564], [13.451, 11.166, 9.902], [8.407, 5.272, 8.694], [7.634, 7.801, 11.384], [3.865, 4.633, 5.594], [4.848, 0.922, 8.524], [2.188, 4.403, 2.293], [3.96, 0.654, 6.22], [0.028, 3.786, 1.349], [13.566, 2.324, 12.366], [2.594, 8.978, 8.454], [12.866, 10.766, 7.484], [5.097, 2.921, 1.097], [13.31, 12.605, 0.117], [9.54, 6.428, 10.591], [12.7, 5.635, 7.828], [12.29, 13.115, 6.826]], "S": [[8.502, 13.332, 4.697], [4.993, 1.73, 11.822], [0.06, 4.376, 13.343], [13.107, 6.721, 9.765], [9.476, 11.584, 8.014], [12.518, 5.093, 1.897], [8.127, 9.804, 10.317], [1.878, 7.471, 6.974], [8.164, 1.595, 12.719], [5.968, 12.062, 8.397], [10.54, 10.662, 4.66], [4.742, 8.771, 9.212], [1.752, 12.715, 8.483], [5.349, 2.446, 3.235], [8.639, 0.778, 7.632], [7.292, 3.662, 9.845], [11.447, 1.503, 13.578], [7.252, 5.11, 13.044], [3.605, 4.552, 0.542], [12.185, 3.451, 10.806], [6.553, 11.972, 12.912], [11.687, 12.929, 1.815], [12.383, 7.14, 6.224], [13.831, 1.637, 1.907], [5.869, 4.03, 6.591], [2.141, 1.328, 13.827]], "Sb": [[5.624, 8.386, 0.583], [14.203, 13.398, 4.965], [11.45, 10.209, 11.424], [5.705, 12.53, 2.629], [13.805, 13.721, 10.691], [8.169, 9.093, 13.673], [0.429, 10.564, 5.468], [10.171, 1.724, 9.403], [9.793, 7.291, 0.958], [2.932, 2.516, 4.106], [4.523, 12.251, 5.715], [12.358, 6.132, 13.832], [3.305, 4.745, 9.857], [9.854, 12.713, 11.335], [7.471, 10.147, 7.977], [8.147, 7.879, 3.375], [10.903, 8.895, 7.215], [1.577, 2.448, 10.415], [4.05, 10.367, 11.413], [3.383, 0.264, 10.629], [11.607, 9.397, 1.685], [2.042, 10.475, 2.013], [0.522, 8.336, 13.207], [1.275, 9.622, 10.76], [3.844, 7.785, 12.681], [2.879, 13.002, 3.322], [8.171, 0.593, 0.776], [7.15, 14.025, 9.355]], "Te": [[10.487, 3.935, 7.519], [13.987, 3.206, 4.715], [2.758, 11.725, 13.74], [1.896, 6.892, 3.046], [4.95, 8.953, 4.876], [8.837, 5.785, 5.096], [9.207, 3.733, 1.641]]}}, "run_times": ["melt and quench on a learned NEP in LAMMPS, and an anneal on PET-MAD-S 1.6, 6 runs (97 to 103 atoms): 931 to 1,411 s each on 4 vCPUs (AMD EPYC).", "r²SCAN+rVV10 relaxation in VASP, 6 runs (97 to 103 atoms): 389 to 4,934 s each on 16 vCPUs (AMD EPYC, Intel Xeon).", "r²SCAN response to a field in VASP, with no result, 2 runs: 56 to 131 s each on 16 vCPUs (AMD EPYC, Intel Xeon).", "r²SCAN+rVV10 elastic constants in VASP, 6 runs (97 to 103 atoms): 657 to 2,265 s each on 16 vCPUs (AMD EPYC, Intel Xeon).", "HSE06 levels in VASP, 4 runs (97 to 103 atoms): 122 to 243 s each on 16 vCPUs (AMD EPYC, Intel Xeon).", "r²SCAN optical spectrum in VASP, 4 runs (97 to 103 atoms): 411 to 776 s each on 16 vCPUs (AMD EPYC, Intel Xeon).", "r²SCAN response to a field in VASP, 2 runs (103 atoms): 3,349 to 8,964 s each on 16 vCPUs (AMD EPYC).", "r²SCAN+rVV10 force constants in VASP, 2 runs (103 atoms): 577 to 791 s each on 16 vCPUs (AMD EPYC)."]}